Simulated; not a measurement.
{"conductor": "RhAl (CsCl type)", "grain_boundary": "asymmetric 52.2° boundary (3 -4 0)/(2 -11 10) (Σ75)", "guest": "Al in place of Rh", "series": ["Al in place of Rh at the asymmetric 52.2° boundary (3 -4 0)/(2 -11 10) (Σ75) of RhAl (CsCl type)", "6.01 guests per nm² at the asymmetric 52.2° boundary (3 -4 0)/(2 -11 10) (Σ75) of RhAl (CsCl type)"], "method_of_the_energies": "Plane-wave PAW DFT in our DFT code, at 0 K, without vibrations or spin–orbit coupling. The periodic cell has 322 atoms, and two boundaries about 17 Å apart, which an inversion makes alike. r²SCAN relaxed its atoms (to 0.015 eV/Å, on a coarser mesh, and without the program's test for saddles) and its third vector. The energies are single points on a mesh of 16 k-points in the whole zone, in a single layer along the normal, with a Gaussian smearing of 0.15 eV extrapolated to none, and with the search for lower electronic states on. Those in PBEsol and RPBE are on r²SCAN's structures, scaled evenly to each method's own bulk volume. The plane waves fade out smoothly around 450 eV in r²SCAN, 450 eV in PBEsol and 450 eV in RPBE. The segregation energy is the mean cost of moving a guest to the boundary from the perfect crystal, so a negative one favours the boundary. In the perfect crystal the guest is the same antisite, which needn't be the way in which the crystal takes up that excess. That cell is fixed, and has 144 sites and 70 k-points. Any of the host's formula units that are gained or lost count at the bulk's energy. The clean boundary has the same cutoffs and k-points.", "method_of_the_resistance": "Landauer transmission at zero bias between two semi-infinite perfect crystals, from plane-wave PAW DFT in our DFT code, in r²SCAN, PBEsol and LAK (the meta-GGA of Lebeda, Aschebrock and Kümmel), all on one structure. The junction's potential comes from a slab of 464 atoms, with about 15 Å or more of each crystal, k-points that span 38 Å or more, a Gaussian smearing of 0.1 eV and no search for lower electronic states. Each crystal's potential comes from a bulk run of its own. The plane waves fade out smoothly around 450 eV in r²SCAN, 360 eV in PBEsol and 570 eV in LAK. The conductance per area, G, is averaged over the electrons' energies at 300 K, with the atoms at rest, and is summed over 50 inequivalent k-points in r²SCAN, on a fixed mesh of 12×8. With G₁ and G₂ the perfect crystals' ballistic conductances, the specific resistance is 1/G − (1/G₁ + 1/G₂)/2, a formula that takes the arriving electrons' directions to be randomised. 1 fΩ m² is 10⁻¹⁵ Ω m². The junction is one boundary of the periodic cell, cut midway to the next on each side, and not relaxed again. The program's second, refined self-consistent run was left out.", "structure_found_by": "The clean boundary is the lowest that r²SCAN relaxed after a search on learned potentials. Each of its repeats was given 8 guests. 4 independent searches, and one more from their best, made 10,669 trials on the learned NEP89 and PET-MAD-XS, many with annealing, that varied the guests' places and the host's atoms. The learned PET-MAD ranked the best, and another learned potential annealed the lowest again. r²SCAN relaxed 27 candidates, and this is the lowest that ended soundly, as the relaxation's mesh ranked them. No larger repeat was tried, and the search kept the boundary to a layer about 10 Å thick. The host could rebuild, so the added resistance includes any change of the host's own form, and the segregation energy any gain that the clean boundary's search had missed. A guest here is one more Al atom and one Rh atom fewer, on no fixed site.", "tests": "For three lone O and C atoms at such boundaries in Ru and Cu, finer meshes at the boundary changed the segregation energy by at most 0.025 eV (2.5%). A finer sum over k-points, with 15 Å of each crystal in place of 11, changed the added resistance by at most 3% of itself. Thicker grains weren't tested with a guest. Without one, grains about 1.7 times as thick changed the resistance by 7% in MoSi2, by 4% in Cu and by under 2% in seven other conductors. On 15 ordered grain boundaries in 11 conductors, 25 Å of each crystal in the slab changed the resistance by at most 0.5%. As a second code, SIESTA with TBtrans repeated 21 of our smaller general boundaries and faults in PBEsol, on the same structures and by the same formula. Of those, 9 had guests, and all were drawn at random. Our DFT code's whole resistance differed from SIESTA's by a median 0.9%, and by at most 19%.", "lab_check": "We found no usable measurement of what a known amount of an impurity adds to a boundary's resistance. On elemental metals' clean boundaries this method missed its lab check, as in earlier studies, since real polycrystals resisted up to several times as much. These energies haven't been compared with measurements.", "geometry": {"chosen": "At random, from the boundaries with unlike planes on the two sides that fit a small periodic cell, are turned by over 15° and lie over 10° from a symmetric one, leaving out those near Σ3 to Σ11. It stands for a general boundary, but isn't a draw from a real film's.", "lower grain": {"plane": "(3 -4 0)", "along_x": "[0 0 -1]"}, "upper grain": {"plane": "(2 -11 10)", "along_x": "[-1 -2 -2]"}, "disorientation_deg": 52.2, "that_smallest_equivalent_rotation's_axis_from_the_boundary's_normal_deg": 90, "sigma": 75, "largest_strain_of_either_grain_in_the_plane_percent": 0.0, "r²SCAN_lattice_constants_A": [2.979, 2.979, 2.979]}, "doubts": ["The added resistance includes any change of the host's own form, which wasn't told apart from the guests' effect."], "guests_per_nm2": 6.01, "Al_atoms_beyond_the_formula's_per_nm2": 12.0, "segregation_energy_eV": {"r²SCAN": -1.86, "PBEsol": -1.85, "RPBE": -1.74}, "resistance": {"r²SCAN": {"specific_resistance_fOhm_m2": 4.86, "conductance_per_fOhm_m2": 0.138, "perfect_crystal's_ballistic_conductance_per_fOhm_m2": {"lower grain": 0.419, "upper grain": 0.417}, "percent_of_channels_reflected": {"lower grain": 67.1, "upper grain": 66.9}, "percent_that_must_reflect_for_want_of_a_channel_at_the_same_wavevector_of_this_cell": {"lower grain": 7.0, "upper grain": 7.0}, "change_in_the_resistance_on_every_other_k_point_percent": 1.4}, "PBEsol": {"specific_resistance_fOhm_m2": 4.58, "conductance_per_fOhm_m2": 0.1445, "perfect_crystal's_ballistic_conductance_per_fOhm_m2": {"lower grain": 0.429, "upper grain": 0.427}, "percent_of_channels_reflected": {"lower grain": 66.3, "upper grain": 66.1}, "percent_that_must_reflect_for_want_of_a_channel_at_the_same_wavevector_of_this_cell": {"lower grain": 7.0, "upper grain": 6.0}, "change_in_the_resistance_on_every_other_k_point_percent": 1.6}, "LAK": {"specific_resistance_fOhm_m2": 5.27, "conductance_per_fOhm_m2": 0.1291, "perfect_crystal's_ballistic_conductance_per_fOhm_m2": {"lower grain": 0.407, "upper grain": 0.403}, "percent_of_channels_reflected": {"lower grain": 68.2, "upper grain": 68.0}, "percent_that_must_reflect_for_want_of_a_channel_at_the_same_wavevector_of_this_cell": {"lower grain": 8.0, "upper grain": 7.0}, "change_in_the_resistance_on_every_other_k_point_percent": 1.8}}, "its_range_across_methods_as_percent_of_their_mean": 14.1, "resistivity_that_one_such_boundary_across_a_line_every_10_nm_would_add_uOhm_cm": {"r²SCAN": 48.6, "PBEsol": 45.8, "LAK": 52.7}, "the_clean_boundary": {"r²SCAN_energy_J_m2": 1.72, "specific_resistance_fOhm_m2": {"r²SCAN": 5.48, "PBEsol": 5.24, "LAK": 5.91}}, "added_resistance": {"fOhm_m2": {"r²SCAN": -0.62, "PBEsol": -0.66, "LAK": -0.63}, "as_percent_of_the_clean": {"r²SCAN": -11.3, "PBEsol": -12.6, "LAK": -10.7}, "agreement": "Every method has the resistance fall.", "fOhm_m2_on_every_other_k_point": {"r²SCAN": -0.29, "PBEsol": -0.4, "LAK": -0.22}}, "the_boundary": {"about": "In r²SCAN, against the perfect crystal with as many atoms, so that the excess volume and the changes in pairs include the change of composition. An atom is disturbed if its dozen or so nearest neighbours lie, as a root mean square, over 0.26 Å from their places on either side, where one of the wrong element counts as missing. A guest's neighbours reach to 1.25 times its shortest bond to another element, allowing for the atoms' sizes.", "the_guest_in_the_bulk": {"sort": "in an atom's place", "neighbours_A": [["Al", 2.64], ["Al", 2.65], ["Al", 2.65], ["Al", 2.65], ["Al", 2.65], ["Al", 2.65], ["Al", 2.65], ["Al", 2.65], ["Rh", 2.93], ["Rh", 2.93], ["Rh", 2.93], ["Rh", 2.93], ["Rh", 2.93], ["Rh", 2.93]], "Voronoi_volume_A3": 13.8, "Bader_charge_e": 0.87}, "host's_atoms_gained_by_each_repeat": 2, "with_the_guests": {"repeat's_area_A2": 133.1, "excess_volume_A3_per_A2": 0.74, "disturbed_atoms_per_nm2": 57.1, "thickness_of_their_layer_A": 10.3, "change_in_pairs_within_2.78_A_per_nm2": {"Al–Al": 21.8, "Al–Rh": -53.4, "Rh–Rh": 0.8}, "shortest_distances_A": {"Al–Al": {"here": 2.56, "in_the_bulk": 2.98}, "Al–Rh": {"here": 2.39, "in_the_bulk": 2.58}, "Rh–Rh": {"here": 2.78, "in_the_bulk": 2.98}}, "roomiest_hole's_distance_to_its_atoms_A": {"here": 2.17, "in_the_bulk": 1.67}}, "clean": {"repeat's_area_A2": 133.1, "excess_volume_A3_per_A2": 0.48, "disturbed_atoms_per_nm2": 36.1, "thickness_of_their_layer_A": 5.2, "change_in_pairs_within_2.78_A_per_nm2": {"Al–Al": 6.0, "Al–Rh": -31.6, "Rh–Rh": 3.8}, "shortest_distances_A": {"Al–Al": {"here": 2.55, "in_the_bulk": 2.98}, "Al–Rh": {"here": 2.31, "in_the_bulk": 2.58}, "Rh–Rh": {"here": 2.64, "in_the_bulk": 2.98}}, "roomiest_hole's_distance_to_its_atoms_A": {"here": 2.23, "in_the_bulk": 1.67}}}, "structure": {"repeat_in_the_plane_A": [[8.9356, 0.0, 0.0], [-2.9785, 14.8927, 0.0]], "lower_crystal": {"fills_the_heights_below_A": -0.149, "vectors_A": [[-2.9785, 0.0, 0.0], [0.0, -14.8927, 0.0], [0.0, -4.17, 0.5957]], "atoms_A": [["Rh", 5.957, 0.0, 0.0], ["Al", 4.468, 2.085, -0.298]]}, "atoms_between_A": [["Rh", 5.958, -0.004, -0.007], ["Rh", 0.0, 0.0, 0.0], ["Rh", 2.977, 0.004, 0.007], ["Al", 4.473, 12.806, 0.336], ["Al", -1.484, 12.805, 0.341], ["Al", 1.498, 12.799, 0.344], ["Rh", 5.964, 10.738, 0.584], ["Rh", 2.988, 10.705, 0.625], ["Rh", 0.006, 10.699, 0.627], ["Al", -1.485, 8.627, 0.88], ["Al", 4.477, 8.629, 0.882], ["Al", 1.487, 8.618, 0.898], ["Rh", -0.007, 6.553, 1.193], ["Rh", 2.982, 6.556, 1.205], ["Rh", 5.951, 6.552, 1.207], ["Al", 4.458, 4.473, 1.464], ["Al", 7.439, 4.468, 1.477], ["Al", 1.479, 4.476, 1.484], ["Rh", 5.95, 2.379, 1.708], ["Rh", 2.968, 2.392, 1.724], ["Rh", -0.011, 2.358, 1.77], ["Al", 4.481, 0.291, 2.062], ["Al", 1.47, 0.278, 2.071], ["Al", 7.443, 0.278, 2.074], ["Rh", 0.013, 13.089, 2.403], ["Rh", 5.963, 13.093, 2.412], ["Rh", 2.983, 13.102, 2.414], ["Al", 1.493, 10.997, 2.702], ["Al", 4.479, 11.022, 2.709], ["Al", -1.469, 11.002, 2.711], ["Rh", 5.965, 8.934, 2.934], ["Rh", -0.005, 8.885, 2.988], ["Rh", 2.997, 8.89, 2.993], ["Al", 1.5, 6.827, 3.348], ["Al", 7.392, 6.845, 3.37], ["Al", 4.503, 6.85, 3.429], ["Rh", 5.935, 4.739, 3.526], ["Rh", -0.024, 4.761, 3.536], ["Rh", 2.973, 4.785, 3.549], ["Al", 4.468, 2.668, 3.801], ["Al", 1.473, 2.681, 3.807], ["Al", 7.417, 2.659, 3.828], ["Rh", 2.968, 0.568, 4.058], ["Rh", 5.976, 0.57, 4.126], ["Rh", -0.022, 0.542, 4.175], ["Al", -1.43, 13.379, 4.572], ["Al", 4.444, 13.379, 4.615], ["Al", 1.49, 13.371, 4.615], ["Rh", 6.001, 11.322, 4.768], ["Rh", 2.958, 11.277, 4.771], ["Rh", 0.029, 11.263, 4.789], ["Al", 4.493, 9.242, 4.997], ["Al", 1.507, 9.142, 5.013], ["Al", -1.462, 9.104, 5.132], ["Rh", 0.032, 7.049, 5.398], ["Al", 7.314, 5.112, 5.636], ["Al", 4.462, 4.989, 5.674], ["Al", 1.519, 5.077, 5.698], ["Rh", 3.037, 7.157, 5.707], ["Rh", 2.962, 3.006, 5.815], ["Rh", -0.048, 3.021, 5.85], ["Rh", 5.95, 2.925, 5.926], ["Al", 4.44, 0.876, 6.037], ["Al", 1.463, 0.958, 6.111], ["Al", 7.399, 0.741, 6.334], ["Al", 5.438, 7.205, 6.582], ["Rh", 6.1, 13.739, 6.713], ["Al", 4.54, 11.638, 6.792], ["Al", -1.39, 11.478, 6.891], ["Al", 1.521, 10.996, 6.973], ["Rh", 2.649, 13.3, 7.0], ["Rh", 5.935, 9.524, 7.005], ["Al", 0.055, 13.744, 7.277], ["Al", 0.931, 8.06, 7.48], ["Al", 3.61, 8.895, 7.672], ["Al", 1.387, 3.378, 7.877], ["Al", 7.461, 3.024, 7.9], ["Rh", 6.089, 5.258, 7.951], ["Al", -0.284, 5.595, 7.955], ["Al", 4.428, 3.331, 8.013], ["Rh", 2.95, 1.332, 8.031], ["Al", 3.128, 6.079, 8.154], ["Al", 5.4, 0.346, 8.388], ["Al", 7.056, 7.867, 8.576], ["Al", 0.714, 0.394, 8.646], ["Rh", -0.385, 9.94, 8.742], ["Rh", 3.65, 11.195, 9.044], ["Al", 6.15, 10.62, 9.148], ["Al", 4.975, 13.331, 9.235], ["Rh", -1.27, 12.757, 9.242], ["Al", 1.312, 12.257, 9.27], ["Al", 1.901, 9.608, 9.506], ["Al", 0.146, 14.763, 9.918], ["Al", 7.29, 1.177, 9.95], ["Rh", -0.178, 3.234, 10.044], ["Rh", 4.77, 1.899, 10.131], ["Al", 2.295, 2.507, 10.17], ["Rh", 3.776, 4.669, 10.172], ["Al", 6.243, 3.953, 10.202], ["Al", 1.28, 5.34, 10.25], ["Rh", 7.694, 6.058, 10.35], ["Al", 5.212, 6.748, 10.406], ["Rh", 2.729, 7.428, 10.433], ["Al", 0.18, 8.112, 10.673], ["Rh", 6.702, 8.843, 10.9], ["Al", 4.217, 9.528, 10.905], ["Al", -0.681, 10.936, 11.087], ["Rh", 5.654, 11.671, 11.28], ["Al", 3.143, 12.273, 11.327], ["Al", -1.797, 13.753, 11.552], ["Rh", 0.684, 13.053, 11.559], ["Rh", 4.71, 14.376, 11.728], ["Al", 5.244, 0.15, 11.8], ["Al", 0.28, 1.571, 11.955], ["Rh", 2.736, 0.943, 12.083], ["Rh", 6.745, 2.297, 12.148], ["Al", 4.236, 3.033, 12.244], ["Rh", 1.752, 3.721, 12.285], ["Al", -0.724, 4.391, 12.297], ["Al", 3.235, 5.802, 12.443], ["Rh", 5.724, 5.086, 12.454], ["Rh", 0.749, 6.478, 12.573], ["Al", 7.205, 7.148, 12.702], ["Al", 2.217, 8.6, 12.765], ["Rh", 4.704, 7.852, 12.792], ["Rh", -0.248, 9.241, 13.049], ["Al", 6.203, 9.949, 13.131], ["Al", 1.252, 11.268, 13.256], ["Rh", 3.731, 10.623, 13.26], ["Rh", -1.256, 12.013, 13.452], ["Al", 5.204, 12.708, 13.576], ["Rh", 2.707, 13.38, 13.676], ["Al", 0.248, 14.099, 13.824], ["Rh", -2.235, 14.803, 13.907], ["Al", 7.204, 0.59, 13.98], ["Rh", 4.748, 1.309, 14.135], ["Al", 2.235, 2.033, 14.231], ["Rh", -0.232, 2.705, 14.273], ["Al", 6.221, 3.397, 14.37], ["Rh", 3.734, 4.103, 14.467], ["Al", 1.246, 4.798, 14.526], ["Rh", 7.708, 5.475, 14.624], ["Al", 5.211, 6.173, 14.705], ["Rh", 2.726, 6.865, 14.778], ["Al", 0.252, 7.557, 14.885], ["Rh", 6.683, 8.233, 15.016], ["Al", 4.219, 8.933, 15.088], ["Rh", 1.743, 9.631, 15.198], ["Al", -0.74, 10.325, 15.307], ["Rh", 5.726, 11.022, 15.448], ["Al", 3.228, 11.715, 15.527], ["Rh", 0.745, 12.405, 15.637], ["Al", -1.735, 13.107, 15.735], ["Rh", 4.709, 13.806, 15.846], ["Al", 2.239, 14.506, 15.962], ["Rh", 2.737, 0.314, 16.077], ["Al", 0.252, 1.012, 16.155], ["Rh", 6.722, 1.705, 16.276], ["Al", 4.235, 2.399, 16.379], ["Rh", 1.756, 3.103, 16.462], ["Al", -0.734, 3.785, 16.545], ["Rh", 5.718, 4.477, 16.641], ["Al", 3.232, 5.171, 16.726]], "upper_crystal": {"fills_the_heights_above_A": 16.776, "vectors_A": [[-8.9356, 0.0, 0.0], [2.9785, -14.8927, 0.0], [3.9714, 1.39, 0.1986]], "atoms_A": [["Rh", 5.714, 4.476, 16.627], ["Al", 3.232, 5.171, 16.726]]}}, "run_times": ["search for the boundary's low forms, on the learned potentials NEP89, PET-MAD-XS and PET-MAD, 5 runs: 7,583 to 7,709 s each on 32 vCPUs (AMD EPYC).", "anneals by molecular dynamics, and relaxations with a learned potential, and not DFT, 3 runs (318 to 326 atoms): 581 to 756 s each on one shared H100.", "r²SCAN relaxation of a form of the boundary, in our DFT code, 27 runs (310 to 326 atoms): 13 to 21 s each on one H100.", "r²SCAN relaxation of the guest in the perfect crystal, in our DFT code (144 atoms): 103 s on 16 vCPUs (AMD EPYC 9R45).", "r²SCAN single point of the perfect supercell, in our DFT code (144 atoms): 33 s on 16 vCPUs (AMD EPYC).", "r²SCAN single point of the guest in the perfect crystal, in our DFT code (144 atoms): 57 s on one H100.", "r²SCAN single point of the perfect supercell, in our DFT code (144 atoms): 93 s on one H100.", "PBEsol relaxation of the bulk, in our DFT code (2 atoms): 8 s on one H200.", "PBEsol single point of the guest in the perfect crystal, in our DFT code (144 atoms): 35 s on one H100.", "PBEsol single point of the perfect supercell, in our DFT code (144 atoms): 68 s on one H100.", "RPBE relaxation of the bulk, in our DFT code (2 atoms): 7 s on one H200.", "RPBE single point of the guest in the perfect crystal, in our DFT code (144 atoms): 37 s on one H100.", "RPBE single point of the perfect supercell, in our DFT code (144 atoms): 25 s on one H100.", "r²SCAN single point of the bicrystal with its guests, in our DFT code (322 atoms): 101 s on one H100.", "r²SCAN single points of the grains' perfect crystals, in our DFT code (2 atoms): 11 s on one H200.", "PBEsol single point of the bicrystal with its guests, in our DFT code (322 atoms): 62 s on one H100.", "PBEsol single points of the grains' perfect crystals, in our DFT code (2 atoms): 16 s on one H200.", "RPBE single point of the bicrystal with its guests, in our DFT code (322 atoms): 59 s on one H100.", "RPBE single points of the grains' perfect crystals, in our DFT code (2 atoms): 16 s on one H200.", "r²SCAN single point of the bicrystal, in our DFT code (318 atoms): 99 s on one H200.", "PBEsol single point of the bicrystal, in our DFT code (318 atoms): 61 s on one H200.", "RPBE single point of the bicrystal, in our DFT code (318 atoms): 66 s on one H100.", "r²SCAN transmission in our DFT code, 2 runs (462 to 464 atoms): 333 to 358 s each on one H100.", "PBEsol transmission in our DFT code, 2 runs (462 to 464 atoms): 285 to 302 s each on one H100.", "LAK transmission in our DFT code, 2 runs (462 to 464 atoms): 832 to 834 s each on one H100."]}